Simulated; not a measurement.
{"material": "A free film of polar orthorhombic (Pca2₁) Hf0.5Zr0.5O2 with (011) faces, 8 layers of cations thick, at its crystal's own lattice, with 1 × (O replaced by 2 Cl) on each face of the cell", "series": ["A free film of polar orthorhombic (Pca2₁) Hf0.5Zr0.5O2 with (011) faces, 8 layers of cations thick, at its crystal's own lattice, with both faces ended alike. What changes is the ending.", "A free film of a compound in the phase polar orthorhombic (Pca2₁) with (011) faces, 8 layers of cations thick, at its crystal's own lattice, with 1 × (O replaced by 2 Cl) on each face of the cell. What changes is the compound.", "A free film of Hf0.5Zr0.5O2 with faces that come from the fluorite cube's {110}, 8 layers of cations thick, at its crystal's own lattice, with 1 × (O replaced by 2 Cl) on each face of the cell. What changes is the phase and its face."], "method": "Plane-wave PAW DFT in VASP 6.6.1, with static nuclei and a 600 eV cutoff, on a neutral periodic film of Zr8Hf8O30Cl4 with 14 Å of vacuum and a dipole correction. It was cut from the crystal's r²SCAN+rVV10 structure (indexed on a cell of 5.248, 5.039 and 5.061 Å at 90.0°, 90.2° and 90.0°), with a face of 5.248 × 7.142 Å at 89.9°. Hf and Zr fill alternate planes, which cross the film. Energies are on a 2×1 k-mesh that is shifted off Γ. Levels are on a 2×2 one with Γ, which can miss a band's edge, and so are HSE06's energies, as differences from r²SCAN+rVV10's. One-shot HSE06 is HSE06's energy and levels on r²SCAN+rVV10's orbitals, without self-consistency. There is no vibrational energy, substrate or electrode. The learned potential PET-MAD, with an electrostatic term of ours, relaxed 1155 arrangements of a face on 2 cuts of the crystal, with the inside held, and then 94 whole films. It also relaxed 1 start made from the forms that like films take at another thickness or strain, in a smaller cell or in a like compound, or from its own with Hf and Zr exchanged. This film comes from such a start. With steps from PET-MAD, r²SCAN+rVV10 relaxed 7 structures, and this is the lowest that keeps the phase. The others ended +0.00, +0.02, -0.13, -0.28, -0.28 and -0.40 eV from it. One that only DFT keeps may have little or no barrier against leaving its phase. No larger cell was searched, and no other phase unless this film or a like one fell into it. Every atom was free, with no symmetry. The other functionals' values are single points on that structure and on its crystal's. By our own marks, a film keeps its phase if at most a twentieth of its middle layers' bonds break, as few are new, and as vectors they lie within 0.35 Å of the crystal's on average. A bond that moves by over 1.2 Å counts as broken.", "known_errors": ["We have no measured energy for this sort of ending.", "The crystals' ionisation energies in HSE06, one-shot or self-consistent, against 9 from photoemission on oxides and GaN: 7% off on average (our mark is 10%), and 3 are too large in size; the changes between them are 71% off (mark 50%), and 24 of 27 go the right way. This missed our marks.", "A search with twice the effort, from another seed, found a lower form, by over 0.02 J/m², in 3 of 34 films with an ending or moved ions that keep their phase. The largest gain was 0.09 J/m², or 8% of their mean surface energy.", "The records give the forms so found, but a film with no such start may have missed as much.", "In PBEsol, Quantum ESPRESSO's energies for each area differ from VASP's by 1.1% on average, in 82 of our bare films.", "On average over the 306 of our bare Hf0.5Zr0.5O2 films that had both, one-shot HSE06 differs from self-consistent HSE06 by 0.2% in the energy for each area, +0.05 eV (+0.6%) in the ionisation energy and +0.13 eV (+2.4%) in the gap."], "doubts": ["Some of these results are doubtful; see the notes after them."], "thickness_at_the_crystal's_density_nm": 1.43, "r²SCAN+rVV10_phase": "Of the 81 bonds that its middle has as cut, it has broken 1, and it has made 2 new. As vectors they lie 0.29 Å from the crystal's. The coordination there is 6.3. So it keeps its phase. It is only metastable, as another film that was found lies 0.40 eV a cell (25 meV per cation) lower in r²SCAN+rVV10, at the same lattice. Of the 81 bonds that that one's middle has as cut, it has broken 3, and it has made 8 new. As vectors they lie 0.57 Å from the crystal's. The coordination there is 6.4. So it has left its phase, as it was cut. Of the compound's crystals that we calculated, each turned and strained to fit, the nearest to its middle is tetragonal (P4₂/nmc), with the atoms a root-mean-square 0.19 Å off, and the next is polar orthorhombic (Pca2₁), at 0.42 Å. That is no close fit.", "energies": {"about": "The film's energy over that of its crystal and the gases, for the area of its two faces, so it's their mean. The cell takes up 4 HCl and gives off 2 H2O, as free molecules at 0 K.", "excess_energy_J_per_m2": {"r²SCAN+rVV10": 0.941, "r²SCAN": 0.775, "PBEsol": 0.712, "LDA": 0.83, "one-shot HSE06": 0.662, "spread_as_percent_of_the_main_value": 30}, "the_compound's_usual_phase": "monoclinic (P2₁/c)", "the_film's_energy_over_that_phase's_crystal_and_the_gases_meV_per_cation": {"r²SCAN+rVV10": 313.8, "r²SCAN": 281.2, "PBEsol": 263.5, "LDA": 286.0, "one-shot HSE06": 259.8}, "its_own_crystal's_part_of_that_meV_per_cation": {"r²SCAN+rVV10": 38.7, "r²SCAN": 54.6, "PBEsol": 55.2, "LDA": 43.3, "one-shot HSE06": 66.1}, "coverage": "2.67 × (O replaced by 2 Cl) per nm²", "energy_of_the_change_from_the_bare_film_eV": {"for": "each (O replaced by 2 Cl)", "r²SCAN+rVV10": -2.559, "r²SCAN": -2.346, "PBEsol": -2.198, "LDA": -2.452, "one-shot HSE06": -2.277, "methods_agree_on_the_sign": "yes"}}, "r²SCAN+rVV10_stress": {"about": "The film's stress beyond its crystal's, as the mean of its two faces. It's positive where a face would shrink, and x is along the cell's first axis.", "excess_stress_N_per_m": {"xx": -0.7, "yy": -0.16, "xy": -0.59}}, "r²SCAN+rVV10_polarisation": {"the_crystal's_bound_charge_by_formal_charges": "0.91 e on each face of the cell (39 μC/cm²), positive on the bottom", "cations'_mean_shift_against_the_anions_along_x_y_and_the_normal_A": {"in_the_crystal": [0.016, 0.204, -0.203], "in_the_film's_middle": [0.005, 0.154, -0.055]}, "about_that_shift": "The film's is the crystal's, plus the mean change in each middle cation's offset from the centre of the 8 anions that are its nearest in the unstrained crystal.", "that_shift_in_the_middle_along_the_crystal's_as_percent_of_it": 51}, "levels_eV": {"the_top's_vacuum_over_the_bottom's": {"r²SCAN+rVV10": 1.12, "r²SCAN": 1.12, "PBEsol": 0.99, "LDA": 0.99}, "about_the_edges": "Against the vacuum beside each face. The film's own edges are its last filled and first empty levels, wherever in the film they lie. The crystal's edges are those of the bulk, placed by the mean potential at the middle layers' cations, so they leave out surface states and confinement.", "the_film's_own_edges": {"r²SCAN+rVV10": {"top": {"ionisation_energy": 8.36, "electron_affinity": 5.3}, "bottom": {"ionisation_energy": 7.25, "electron_affinity": 4.18}, "gap": 3.06}, "one-shot HSE06": {"top": {"ionisation_energy": 9.02, "electron_affinity": 4.82}, "bottom": {"ionisation_energy": 7.9, "electron_affinity": 3.7}, "gap": 4.2}}, "the_crystal's_edges": {"r²SCAN+rVV10": {"top": {"ionisation_energy": 9.26, "electron_affinity": 4.69}, "bottom": {"ionisation_energy": 8.14, "electron_affinity": 3.57}, "gap": 4.58}, "one-shot HSE06": {"top": {"ionisation_energy": 10.02, "electron_affinity": 4.22}, "bottom": {"ionisation_energy": 8.9, "electron_affinity": 3.1}, "gap": 5.79}}, "change_in_the_crystal's_ionisation_energy_from_the_bare_film_as_the_faces'_mean": {"r²SCAN+rVV10": 2.45, "one-shot HSE06": 2.46, "methods_agree_on_the_sign": "yes"}}, "r²SCAN+rVV10_structure": {"about": "Coordinations are Hoppe's effective ones, with their weighted bond lengths. An anion's charge is Bader's, with its hydrogens'. A face's anions are those down to 1.2 Å under its outer layer of cations.", "space_group_within_0.05_A": "P1", "its_cut_leaves_two_like_faces": false, "the_crystal": {"coordination": 6.8, "bond_A": 2.139, "bader_charge_e": 2.67, "anions": ["4 O on 3 cations at 2.11 Å, -1.33 e", "4 O on 4 cations at 2.18 Å, -1.34 e"]}, "layers_of_cations_from_the_top": {"coordination": [5.9, 6.6, 6.3, 6.2, 6.4, 6.3, 6.8, 5.7], "bond_A": [2.167, 2.161, 2.121, 2.116, 2.124, 2.122, 2.16, 2.149], "bader_charge_e": [2.6, 2.67, 2.67, 2.67, 2.67, 2.67, 2.66, 2.58]}, "spacings_between_them_A": [1.49, 2.046, 1.708, 1.873, 1.722, 1.953, 1.517], "their_changes_from_the_crystal's_percent": [-16.1, 14.1, -3.9, 4.4, -3.1, 8.8, -14.6], "each_face's_anions_and_any_foreign_ones_inside": {"top": ["1 Cl on 1 cation at 2.37 Å, -0.63 e", "1 Cl on 2 cations at 2.71 Å, -0.69 e", "3 O on 3 cations at 2.09 Å, -1.28 e"], "bottom": ["1 Cl on 1 cation at 2.36 Å, -0.64 e", "1 Cl on 2 cations at 2.69 Å, -0.71 e", "3 O on 3 cations at 2.08 Å, -1.29 e"]}, "cell_A": [[5.248, 0.0, 0.0], [0.018, 7.142, 0.0], [0.0, 0.0, 31.3]], "fractional_positions": {"Cl": "0.5063 0.2313 0.7761; 0.1224 0.8892 0.7321; 0.6553 0.6502 0.2778; 0.0876 0.9513 0.2239", "Zr": "0.4572 0.2473 0.7008; 0.9098 0.9708 0.6485; 0.4531 0.7349 0.5848; 0.9696 0.4862 0.5265; 0.4704 0.2467 0.4689; 0.9671 0.9905 0.4110; 0.4683 0.7575 0.3560; 0.0506 0.4657 0.3077", "O": "0.7016 0.4816 0.6997; 0.2181 0.4799 0.6974; 0.6215 0.9670 0.6926; 0.1514 0.1890 0.6567; 0.6744 0.2345 0.6426; 0.1884 0.7511 0.6422; 0.6940 0.7019 0.6380; 0.3125 0.4663 0.5959; 0.7875 0.9801 0.5847; 0.8271 0.4343 0.5840; 0.2976 0.0006 0.5804; 0.1411 0.7290 0.5378; 0.6391 0.6817 0.5282; 0.2154 0.2561 0.5260; 0.7125 0.2156 0.5223; 0.3341 0.9778 0.4800; 0.8473 0.9261 0.4716; 0.2823 0.5103 0.4686; 0.7770 0.4750 0.4656; 0.1370 0.2343 0.4254; 0.6387 0.1708 0.4110; 0.2208 0.7553 0.4102; 0.7143 0.7282 0.4088; 0.3243 0.4709 0.3607; 0.8299 0.4445 0.3598; 0.2751 0.0178 0.3558; 0.7704 0.9634 0.3467; 0.1639 0.7386 0.3112; 0.2857 0.2450 0.2954; 0.8007 0.2362 0.2953", "Hf": "0.4520 0.7045 0.6910; 0.9588 0.4575 0.6480; 0.5194 0.2360 0.5811; 0.0205 0.0021 0.5303; 0.5250 0.7412 0.4681; 0.0212 0.5056 0.4159; 0.5524 0.2324 0.3462; 0.0480 0.0142 0.2976"}}, "notes_on_the_results": {"doubts": ["By formal charges, the crystal's polarisation and any moved ions leave over 11 μC/cm² on each face. So its energy and stress include those of the field and the changed polarisation throughout it, and aren't its faces' own.", "The bare film that its change counts from is only metastable, 0.35 J/m² over one that has left the phase, in r²SCAN+rVV10.", "No barrier towards the lower film was calculated, so this one may only rest on a shoulder on the way there."]}, "run_times": ["a crystal's r²SCAN+rVV10 relaxation in VASP, with steps from PET-MAD, 5 runs (12 to 24 atoms): 246 to 776 s each on 16 vCPUs (AMD EPYC, Intel Xeon).", "a search of the faces with the learned potential PET-MAD, 6 runs (48 to 50 atoms): 308 to 866 s each on 16 vCPUs (AMD EPYC, Intel Xeon).", "a film's r²SCAN+rVV10 relaxation in VASP, with steps from PET-MAD, 14 runs (48 to 50 atoms): 305 to 2,198 s each on 16 vCPUs (AMD EPYC, Intel Xeon).", "relaxations with the learned potential PET-MAD, 3 runs (48 to 50 atoms): 55 to 83 s each on 8 vCPUs (AMD EPYC, Intel Xeon).", "a film's single points in VASP, in r²SCAN+rVV10, r²SCAN, PBEsol and the LDA, with Bader's charges by critic2, 2 runs (48 to 50 atoms): 595 to 862 s each on 16 vCPUs (AMD EPYC, Intel Xeon).", "a film's one-shot HSE06 single point in VASP, after one in r²SCAN+rVV10, 2 runs (48 to 50 atoms): 780 to 866 s each on 16 vCPUs (AMD EPYC).", "a crystal's single points in VASP, in r²SCAN+rVV10, r²SCAN, PBEsol and the LDA, with Bader's charges by critic2 (12 atoms): 135 s on 8 vCPUs (AMD EPYC).", "a crystal's one-shot HSE06 single point in VASP, after one in r²SCAN+rVV10, 3 runs (12 atoms): 174 to 210 s each on 8 vCPUs (AMD EPYC).", "a crystal's single points in VASP, in r²SCAN+rVV10, r²SCAN, PBEsol and the LDA, with Bader's charges by critic2, 2 runs (12 atoms): 169 to 322 s each on 16 vCPUs (AMD EPYC).", "a film's HSE06 single point in VASP, after one in r²SCAN+rVV10 (48 atoms): 4,811 s on 32 vCPUs (AMD EPYC).", "a crystal's HSE06 single point in VASP, after one in r²SCAN+rVV10 (12 atoms): 1,441 s on 32 vCPUs (AMD EPYC).", "a molecule's r²SCAN+rVV10 relaxation in VASP, and its single points in the other functionals, 2 runs (2 to 3 atoms): 239 to 457 s each on 16 vCPUs (AMD EPYC)."]}